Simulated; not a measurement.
{"series": "On α-AlF₃(01-12) with one added AlF₃ unit, a reagent hands one CH₃ to one Al atom, and leaves with one of the surface's halogen atoms", "what_changes": "the reagent", "about": "These values are gathered from the members' own records, and the series may have further members that aren't given here. A pair of members is compared in the methods that have both. The methods disagree on it if two put it in opposite orders, each by more than any stated margin, and it's otherwise too close to tell if one is within that margin. Signs are counted likewise. A percentage is null where the mean size is within the margin. Agreement between methods doesn't show that they're right.", "quantities": [{"quantity": "the barrier from the lowest earlier minimum on the surface to the saddle, in eV", "methods_and_checks": ["A model of a step in thermal atomic layer etching. Materials and reagents are varied systematically, so this pair needn't be a known or workable etch. A star marks what is bound to the surface. Each gas is the one written molecule, though some would condense or form dimers, as those of Al and Ga do strongly. Plane-wave PAW DFT on slabs in the DFT code, with no zero-point terms. A learned potential proposed the structures, r²SCAN+rVV10 converged them, and any other method is a single point on those. This sort missed our check against the temperatures at which chlorosilanes begin to exchange Cl for F on fluoride powders, which tests only an order. Over 14 cases, the path's highest point over the free reagent in r²SCAN+rVV10 put 16 of 22 like pairs (73%) in the measured order, where the mark was 75% and chance gives 50%. No other reagent or sort of surface was tested. Si(CH₃)₄, which doesn't react, lay above SiCl₄ on 5 of the 5 fluorides that have both values, where the mark was 5 of 6. No single step's measured barrier was found. RPBE has no dispersion term, so can put a state that dispersion binds, as it does a large adsorbed molecule, far too high. The methods' agreement is therefore also counted without it. A search with twice the effort and another seed led DFT to a highest saddle or a product over 0.1 eV lower in 8 of 28 repeated cases (by up to 1.19 eV), and to another sort of outcome in 3. On bare oxides alone, it found a lower one in 4 of 7. "], "members": [{"member": "Al(CH₃)₃", "note": "F* + Al(CH₃)₃ → CH₃* + AlF(CH₃)₂. Al goes to a terminal F of the same Al atom. The Al–F bond is already made at the path's start, and its forming may have a barrier. The barrier counts from a state in which one of the gas's ligands is also bonded to another metal atom than the reacting one, and so includes its release from there. In r²SCAN+rVV10 this path's own products lie 0.1 eV above the saddle. No path was converged up to one of its minima, so a higher saddle may lie there. Its own record lists a doubt. It counts from the gas bound at another site.", "r²SCAN+rVV10": 1.54, "HSE06-D3(BJ)": 1.49, "rev-vdW-DF2": 1.38, "RPBE": 0.86, "ωB97M-V": 1.52}, {"member": "AlCl(CH₃)₂", "note": "F* + AlCl(CH₃)₂ → CH₃* + AlFCl(CH₃). Al goes to a terminal F of the same Al atom. The Al–F bond is already made at the path's start, and its forming may have a barrier. In r²SCAN+rVV10 this path's own products lie 0.2 eV above the saddle. No path was converged up to one of its minima, so a higher saddle may lie there. Its own record lists a doubt. It counts from the gas bound at another site.", "r²SCAN+rVV10": 1.92, "HSE06-D3(BJ)": 1.91, "rev-vdW-DF2": 1.81, "RPBE": 1.35, "ωB97M-V": 1.92}, {"member": "B(CH₃)₃", "note": "F* + B(CH₃)₃ → CH₃* + BF(CH₃)₂. B goes to a bridging F of the same Al atom. The B–F bond is already made at the path's start, so its saddle is only a later part's, and an earlier one may lie higher. No path was converged up to one of its minima, so a higher saddle may lie there. Its own record lists a doubt.", "r²SCAN+rVV10": 1.4, "HSE06-D3(BJ)": 1.27, "rev-vdW-DF2": 1.14, "RPBE": 0.67, "ωB97M-V": 1.36}, {"member": "Ga(CH₃)₃", "note": "F* + Ga(CH₃)₃ → CH₃* + GaF(CH₃)₂. Ga goes to a terminal F of the same Al atom. The barrier counts from a state in which one of the gas's ligands is also bonded to another metal atom than the reacting one, and so includes its release from there. In r²SCAN+rVV10 this path's own products lie 0.4 eV above the saddle. No path was converged up to one of its minima, so a higher saddle may lie there. Only a part of the step has a saddle."}, {"member": "In(CH₃)₃", "note": "F* + In(CH₃)₃ → CH₃* + InF(CH₃)₂. In goes to a terminal F of the same Al atom. The barrier counts from a state in which one of the gas's ligands is also bonded to another metal atom than the reacting one, and so includes its release from there. In r²SCAN+rVV10 this path's own products lie 0.6 eV above the saddle. No path was converged up to one of its minima, so a higher saddle may lie there. Only a part of the step has a saddle."}, {"member": "Si(CH₃)₄", "note": "F* + Si(CH₃)₄ → CH₃* + SiF(CH₃)₃. Si goes to a bridging F of the same Al atom. No path was converged up to one of its minima, so a higher saddle may lie there. Its own record lists a doubt. It counts from the gas bound at another site.", "r²SCAN+rVV10": 1.57, "HSE06-D3(BJ)": 1.55, "rev-vdW-DF2": 1.32, "RPBE": 1.3, "ωB97M-V": 1.47}, {"member": "Zn(CH₃)₂", "note": "F* + Zn(CH₃)₂ → CH₃* + ZnF(CH₃). Zn goes to a terminal F of the same Al atom. In r²SCAN+rVV10 this path's own products lie 0.3 eV above the saddle.", "r²SCAN+rVV10": 1.44, "HSE06-D3(BJ)": 1.36, "rev-vdW-DF2": 1.19, "RPBE": 0.55, "ωB97M-V": 1.38}], "agreement": {"margin": 0.03, "all methods but RPBE": {"on_each_member's_sign": {"agree": 5, "disagree": 0}, "on_each_pair's_order": {"agree": 8, "disagree": 1, "too_close_to_tell": 1}}, "all methods": {"on_each_member's_sign": {"agree": 5, "disagree": 0}, "on_each_pair's_order": {"agree": 8, "disagree": 2}}, "HSE06-D3(BJ) against r²SCAN+rVV10": {"on_each_member's_sign": {"agree": 5, "disagree": 0}, "on_each_pair's_order": {"agree": 9, "disagree": 0, "too_close_to_tell": 1}, "mean_difference": -0.058, "mean_absolute_difference_as_percent_of_the_mean_size": 3.7, "mean_absolute_difference_in_changes_between_members_as_percent_of_their_mean_size": 25.6}, "rev-vdW-DF2 against r²SCAN+rVV10": {"on_each_member's_sign": {"agree": 5, "disagree": 0}, "on_each_pair's_order": {"agree": 9, "disagree": 0, "too_close_to_tell": 1}, "mean_difference": -0.206, "mean_absolute_difference_as_percent_of_the_mean_size": 13.1, "mean_absolute_difference_in_changes_between_members_as_percent_of_their_mean_size": 33.3}, "ωB97M-V against r²SCAN+rVV10": {"on_each_member's_sign": {"agree": 5, "disagree": 0}, "on_each_pair's_order": {"agree": 8, "disagree": 0, "too_close_to_tell": 2}, "mean_difference": -0.044, "mean_absolute_difference_as_percent_of_the_mean_size": 2.8, "mean_absolute_difference_in_changes_between_members_as_percent_of_their_mean_size": 20.5}, "RPBE against r²SCAN+rVV10": {"on_each_member's_sign": {"agree": 5, "disagree": 0}, "on_each_pair's_order": {"agree": 8, "disagree": 1, "too_close_to_tell": 1}, "mean_difference": -0.628, "mean_absolute_difference_as_percent_of_the_mean_size": 39.9, "mean_absolute_difference_in_changes_between_members_as_percent_of_their_mean_size": 119.7}}}, {"quantity": "the largest rise on the whole way from the reactants to the products, any desorption included, in eV", "methods_and_checks": ["A model of a step in thermal atomic layer etching. Materials and reagents are varied systematically, so this pair needn't be a known or workable etch. A star marks what is bound to the surface. Each gas is the one written molecule, though some would condense or form dimers, as those of Al and Ga do strongly. Plane-wave PAW DFT on slabs in the DFT code, with no zero-point terms. A learned potential proposed the structures, r²SCAN+rVV10 converged them, and any other method is a single point on those. This sort missed our check against the temperatures at which chlorosilanes begin to exchange Cl for F on fluoride powders, which tests only an order. Over 14 cases, the path's highest point over the free reagent in r²SCAN+rVV10 put 16 of 22 like pairs (73%) in the measured order, where the mark was 75% and chance gives 50%. No other reagent or sort of surface was tested. Si(CH₃)₄, which doesn't react, lay above SiCl₄ on 5 of the 5 fluorides that have both values, where the mark was 5 of 6. No single step's measured barrier was found. RPBE has no dispersion term, so can put a state that dispersion binds, as it does a large adsorbed molecule, far too high. The methods' agreement is therefore also counted without it. A search with twice the effort and another seed led DFT to a highest saddle or a product over 0.1 eV lower in 8 of 28 repeated cases (by up to 1.19 eV), and to another sort of outcome in 3. On bare oxides alone, it found a lower one in 4 of 7. "], "members": [{"member": "Al(CH₃)₃", "note": "F* + Al(CH₃)₃ → CH₃* + AlF(CH₃)₂. Al goes to a terminal F of the same Al atom. The Al–F bond is already made at the path's start, and its forming may have a barrier. The barrier counts from a state in which one of the gas's ligands is also bonded to another metal atom than the reacting one, and so includes its release from there. In r²SCAN+rVV10 this path's own products lie 0.1 eV above the saddle. No path was converged up to one of its minima, so a higher saddle may lie there. In r²SCAN+rVV10 it is the leaving molecule's desorption (with any later settling of the surface), after the exchange, from the most strongly bound state that a separate search found, into which no path was calculated. Along the path alone it's 2.17 eV. Its own record lists a doubt.", "r²SCAN+rVV10": 2.9, "HSE06-D3(BJ)": 2.74, "rev-vdW-DF2": 2.51, "RPBE": 1.61, "ωB97M-V": 2.81}, {"member": "AlCl(CH₃)₂", "note": "F* + AlCl(CH₃)₂ → CH₃* + AlFCl(CH₃). Al goes to a terminal F of the same Al atom. The Al–F bond is already made at the path's start, and its forming may have a barrier. In r²SCAN+rVV10 this path's own products lie 0.2 eV above the saddle. No path was converged up to one of its minima, so a higher saddle may lie there. In r²SCAN+rVV10 it is the leaving molecule's desorption (with any later settling of the surface), after the exchange, from the most strongly bound state that a separate search found, into which no path was calculated. Along the path alone it's 2.12 eV. Its own record lists a doubt.", "r²SCAN+rVV10": 2.92, "HSE06-D3(BJ)": 2.77, "rev-vdW-DF2": 2.51, "RPBE": 1.64, "ωB97M-V": 2.82}, {"member": "B(CH₃)₃", "note": "No reliable value was found."}, {"member": "Ga(CH₃)₃", "note": "F* + Ga(CH₃)₃ → CH₃* + GaF(CH₃)₂. Ga goes to a terminal F of the same Al atom. The barrier counts from a state in which one of the gas's ligands is also bonded to another metal atom than the reacting one, and so includes its release from there. In r²SCAN+rVV10 this path's own products lie 0.4 eV above the saddle. No path was converged up to one of its minima, so a higher saddle may lie there. Only a part of the step has a saddle, so this path may rise further. In r²SCAN+rVV10 it is the leaving molecule's desorption (with any later settling of the surface), after the exchange, from the most strongly bound state that a separate search found, into which no path was calculated. Along the path alone it's 1.99 eV. Its own record lists a doubt.", "r²SCAN+rVV10": 2.89, "HSE06-D3(BJ)": 2.72, "rev-vdW-DF2": 2.5, "RPBE": 1.57, "ωB97M-V": 2.82}, {"member": "In(CH₃)₃", "note": "F* + In(CH₃)₃ → CH₃* + InF(CH₃)₂. In goes to a terminal F of the same Al atom. The barrier counts from a state in which one of the gas's ligands is also bonded to another metal atom than the reacting one, and so includes its release from there. In r²SCAN+rVV10 this path's own products lie 0.6 eV above the saddle. No path was converged up to one of its minima, so a higher saddle may lie there. Only a part of the step has a saddle, so this path may rise further. In r²SCAN+rVV10 it is the leaving molecule's desorption (with any later settling of the surface), after the exchange, from the most strongly bound state that a separate search found, into which no path was calculated. Along the path alone it's 2.36 eV. Its own record lists a doubt.", "r²SCAN+rVV10": 3.27, "HSE06-D3(BJ)": 3.11, "rev-vdW-DF2": 2.85, "RPBE": 1.9, "ωB97M-V": 3.19}, {"member": "Si(CH₃)₄", "note": "F* + Si(CH₃)₄ → CH₃* + SiF(CH₃)₃. Si goes to a bridging F of the same Al atom. No path was converged up to one of its minima, so a higher saddle may lie there. Its path ends far above the lowest product."}, {"member": "Zn(CH₃)₂", "note": "F* + Zn(CH₃)₂ → CH₃* + ZnF(CH₃). Zn goes to a terminal F of the same Al atom. In r²SCAN+rVV10 this path's own products lie 0.3 eV above the saddle. In r²SCAN+rVV10 it is the leaving molecule's desorption (with any later settling of the surface), after the exchange, from the most strongly bound state that a separate search found, into which no path was calculated. Along the path alone it's 1.76 eV.", "r²SCAN+rVV10": 2.49, "HSE06-D3(BJ)": 2.33, "rev-vdW-DF2": 2.06, "RPBE": 1.3, "ωB97M-V": 2.42}], "agreement": {"margin": 0.03, "all methods but RPBE": {"on_each_member's_sign": {"agree": 5, "disagree": 0}, "on_each_pair's_order": {"agree": 7, "disagree": 0, "too_close_to_tell": 3}}, "all methods": {"on_each_member's_sign": {"agree": 5, "disagree": 0}, "on_each_pair's_order": {"agree": 7, "disagree": 0, "too_close_to_tell": 3}}, "HSE06-D3(BJ) against r²SCAN+rVV10": {"on_each_member's_sign": {"agree": 5, "disagree": 0}, "on_each_pair's_order": {"agree": 7, "disagree": 0, "too_close_to_tell": 3}, "mean_difference": -0.16, "mean_absolute_difference_as_percent_of_the_mean_size": 5.5, "mean_absolute_difference_in_changes_between_members_as_percent_of_their_mean_size": 2.5}, "rev-vdW-DF2 against r²SCAN+rVV10": {"on_each_member's_sign": {"agree": 5, "disagree": 0}, "on_each_pair's_order": {"agree": 7, "disagree": 0, "too_close_to_tell": 3}, "mean_difference": -0.408, "mean_absolute_difference_as_percent_of_the_mean_size": 14.1, "mean_absolute_difference_in_changes_between_members_as_percent_of_their_mean_size": 6.9}, "ωB97M-V against r²SCAN+rVV10": {"on_each_member's_sign": {"agree": 5, "disagree": 0}, "on_each_pair's_order": {"agree": 7, "disagree": 0, "too_close_to_tell": 3}, "mean_difference": -0.082, "mean_absolute_difference_as_percent_of_the_mean_size": 2.8, "mean_absolute_difference_in_changes_between_members_as_percent_of_their_mean_size": 5.0}, "RPBE against r²SCAN+rVV10": {"on_each_member's_sign": {"agree": 5, "disagree": 0}, "on_each_pair's_order": {"agree": 7, "disagree": 0, "too_close_to_tell": 3}, "mean_difference": -1.29, "mean_absolute_difference_as_percent_of_the_mean_size": 44.6, "mean_absolute_difference_in_changes_between_members_as_percent_of_their_mean_size": 25.2}}}, {"quantity": "the saddle's energy from the gas, in eV", "methods_and_checks": ["A model of a step in thermal atomic layer etching. Materials and reagents are varied systematically, so this pair needn't be a known or workable etch. A star marks what is bound to the surface. Each gas is the one written molecule, though some would condense or form dimers, as those of Al and Ga do strongly. Plane-wave PAW DFT on slabs in the DFT code, with no zero-point terms. A learned potential proposed the structures, r²SCAN+rVV10 converged them, and any other method is a single point on those. This sort missed our check against the temperatures at which chlorosilanes begin to exchange Cl for F on fluoride powders, which tests only an order. Over 14 cases, the path's highest point over the free reagent in r²SCAN+rVV10 put 16 of 22 like pairs (73%) in the measured order, where the mark was 75% and chance gives 50%. No other reagent or sort of surface was tested. Si(CH₃)₄, which doesn't react, lay above SiCl₄ on 5 of the 5 fluorides that have both values, where the mark was 5 of 6. No single step's measured barrier was found. RPBE has no dispersion term, so can put a state that dispersion binds, as it does a large adsorbed molecule, far too high. The methods' agreement is therefore also counted without it. A search with twice the effort and another seed led DFT to a highest saddle or a product over 0.1 eV lower in 8 of 28 repeated cases (by up to 1.19 eV), and to another sort of outcome in 3. On bare oxides alone, it found a lower one in 4 of 7. "], "members": [{"member": "Al(CH₃)₃", "note": "F* + Al(CH₃)₃ → CH₃* + AlF(CH₃)₂. Al goes to a terminal F of the same Al atom. The Al–F bond is already made at the path's start, and its forming may have a barrier. The barrier counts from a state in which one of the gas's ligands is also bonded to another metal atom than the reacting one, and so includes its release from there. In r²SCAN+rVV10 this path's own products lie 0.1 eV above the saddle. No path was converged up to one of its minima, so a higher saddle may lie there. Its own record lists a doubt.", "r²SCAN+rVV10": -0.42, "HSE06-D3(BJ)": -0.35, "rev-vdW-DF2": -0.24, "RPBE": 0.28, "ωB97M-V": -0.37}, {"member": "AlCl(CH₃)₂", "note": "F* + AlCl(CH₃)₂ → CH₃* + AlFCl(CH₃). Al goes to a terminal F of the same Al atom. The Al–F bond is already made at the path's start, and its forming may have a barrier. In r²SCAN+rVV10 this path's own products lie 0.2 eV above the saddle. No path was converged up to one of its minima, so a higher saddle may lie there. Its own record lists a doubt.", "r²SCAN+rVV10": -0.35, "HSE06-D3(BJ)": -0.28, "rev-vdW-DF2": -0.15, "RPBE": 0.32, "ωB97M-V": -0.29}, {"member": "B(CH₃)₃", "note": "F* + B(CH₃)₃ → CH₃* + BF(CH₃)₂. B goes to a bridging F of the same Al atom. The B–F bond is already made at the path's start, so its saddle is only a later part's, and an earlier one may lie higher. No path was converged up to one of its minima, so a higher saddle may lie there. Its own record lists a doubt.", "r²SCAN+rVV10": 0.67, "HSE06-D3(BJ)": 0.65, "rev-vdW-DF2": 0.6, "RPBE": 0.94, "ωB97M-V": 0.67}, {"member": "Ga(CH₃)₃", "note": "F* + Ga(CH₃)₃ → CH₃* + GaF(CH₃)₂. Ga goes to a terminal F of the same Al atom. The barrier counts from a state in which one of the gas's ligands is also bonded to another metal atom than the reacting one, and so includes its release from there. In r²SCAN+rVV10 this path's own products lie 0.4 eV above the saddle. No path was converged up to one of its minima, so a higher saddle may lie there. Only a part of the step has a saddle."}, {"member": "In(CH₃)₃", "note": "F* + In(CH₃)₃ → CH₃* + InF(CH₃)₂. In goes to a terminal F of the same Al atom. The barrier counts from a state in which one of the gas's ligands is also bonded to another metal atom than the reacting one, and so includes its release from there. In r²SCAN+rVV10 this path's own products lie 0.6 eV above the saddle. No path was converged up to one of its minima, so a higher saddle may lie there. Only a part of the step has a saddle."}, {"member": "Si(CH₃)₄", "note": "F* + Si(CH₃)₄ → CH₃* + SiF(CH₃)₃. Si goes to a bridging F of the same Al atom. No path was converged up to one of its minima, so a higher saddle may lie there. Its own record lists a doubt.", "r²SCAN+rVV10": 0.65, "HSE06-D3(BJ)": 0.67, "rev-vdW-DF2": 0.6, "RPBE": 1.47, "ωB97M-V": 0.59}, {"member": "Zn(CH₃)₂", "note": "F* + Zn(CH₃)₂ → CH₃* + ZnF(CH₃). Zn goes to a terminal F of the same Al atom. In r²SCAN+rVV10 this path's own products lie 0.3 eV above the saddle.", "r²SCAN+rVV10": 0.37, "HSE06-D3(BJ)": 0.44, "rev-vdW-DF2": 0.52, "RPBE": 0.91, "ωB97M-V": 0.42}], "agreement": {"margin": 0.03, "all methods but RPBE": {"on_each_member's_sign": {"agree": 5, "disagree": 0}, "on_each_pair's_order": {"agree": 9, "disagree": 0, "too_close_to_tell": 1}}, "all methods": {"on_each_member's_sign": {"agree": 3, "disagree": 2}, "on_each_pair's_order": {"agree": 8, "disagree": 1, "too_close_to_tell": 1}}, "HSE06-D3(BJ) against r²SCAN+rVV10": {"on_each_member's_sign": {"agree": 5, "disagree": 0}, "on_each_pair's_order": {"agree": 9, "disagree": 0, "too_close_to_tell": 1}, "mean_difference": 0.042, "mean_absolute_difference_as_percent_of_the_mean_size": 10.2, "mean_absolute_difference_in_changes_between_members_as_percent_of_their_mean_size": 7.2}, "rev-vdW-DF2 against r²SCAN+rVV10": {"on_each_member's_sign": {"agree": 5, "disagree": 0}, "on_each_pair's_order": {"agree": 9, "disagree": 0, "too_close_to_tell": 1}, "mean_difference": 0.082, "mean_absolute_difference_as_percent_of_the_mean_size": 26.4, "mean_absolute_difference_in_changes_between_members_as_percent_of_their_mean_size": 24.2}, "ωB97M-V against r²SCAN+rVV10": {"on_each_member's_sign": {"agree": 5, "disagree": 0}, "on_each_pair's_order": {"agree": 9, "disagree": 0, "too_close_to_tell": 1}, "mean_difference": 0.02, "mean_absolute_difference_as_percent_of_the_mean_size": 8.9, "mean_absolute_difference_in_changes_between_members_as_percent_of_their_mean_size": 9.1}, "RPBE against r²SCAN+rVV10": {"on_each_member's_sign": {"agree": 3, "disagree": 2}, "on_each_pair's_order": {"agree": 8, "disagree": 0, "too_close_to_tell": 2}, "mean_difference": 0.6, "mean_absolute_difference_as_percent_of_the_mean_size": 122.0, "mean_absolute_difference_in_changes_between_members_as_percent_of_their_mean_size": 39.6}}}, {"quantity": "the adsorption energy, in eV", "methods_and_checks": ["A model of a step in thermal atomic layer etching. Materials and reagents are varied systematically, so this pair needn't be a known or workable etch. A star marks what is bound to the surface. Each gas is the one written molecule, though some would condense or form dimers, as those of Al and Ga do strongly. Plane-wave PAW DFT on slabs in the DFT code, with no zero-point terms. A learned potential proposed the structures, r²SCAN+rVV10 converged them, and any other method is a single point on those. This sort missed our check against the temperatures at which chlorosilanes begin to exchange Cl for F on fluoride powders, which tests only an order. Over 14 cases, the path's highest point over the free reagent in r²SCAN+rVV10 put 16 of 22 like pairs (73%) in the measured order, where the mark was 75% and chance gives 50%. No other reagent or sort of surface was tested. Si(CH₃)₄, which doesn't react, lay above SiCl₄ on 5 of the 5 fluorides that have both values, where the mark was 5 of 6. No single step's measured barrier was found. RPBE has no dispersion term, so can put a state that dispersion binds, as it does a large adsorbed molecule, far too high. The methods' agreement is therefore also counted without it. A search with twice the effort and another seed led DFT to a highest saddle or a product over 0.1 eV lower in 8 of 28 repeated cases (by up to 1.19 eV), and to another sort of outcome in 3. On bare oxides alone, it found a lower one in 4 of 7. "], "members": [{"member": "Al(CH₃)₃", "note": "F* + Al(CH₃)₃ → CH₃* + AlF(CH₃)₂. The gas is bound as an adduct, by its Al to the surface's F. Its own record lists a doubt.", "r²SCAN+rVV10": -1.96, "HSE06-D3(BJ)": -1.84, "rev-vdW-DF2": -1.62, "RPBE": -0.58, "ωB97M-V": -1.88}, {"member": "AlCl(CH₃)₂", "note": "F* + AlCl(CH₃)₂ → CH₃* + AlFCl(CH₃). The gas is bound as an adduct, by its Al to the surface's F. Its own record lists a doubt.", "r²SCAN+rVV10": -2.27, "HSE06-D3(BJ)": -2.19, "rev-vdW-DF2": -1.96, "RPBE": -1.02, "ωB97M-V": -2.21}, {"member": "B(CH₃)₃", "note": "F* + B(CH₃)₃ → CH₃* + BF(CH₃)₂. Its own record lists a doubt.", "r²SCAN+rVV10": -0.73, "HSE06-D3(BJ)": -0.62, "rev-vdW-DF2": -0.54, "RPBE": 0.27, "ωB97M-V": -0.7}, {"member": "Ga(CH₃)₃", "note": "F* + Ga(CH₃)₃ → CH₃* + GaF(CH₃)₂. The gas is bound as an adduct, by its Ga to the surface's F. Its own record lists a doubt.", "r²SCAN+rVV10": -1.47, "HSE06-D3(BJ)": -1.33, "rev-vdW-DF2": -1.17, "RPBE": -0.14, "ωB97M-V": -1.37}, {"member": "In(CH₃)₃", "note": "F* + In(CH₃)₃ → CH₃* + InF(CH₃)₂. The gas is bound as an adduct, by its In to the surface's F. Its own record lists a doubt.", "r²SCAN+rVV10": -1.88, "HSE06-D3(BJ)": -1.71, "rev-vdW-DF2": -1.55, "RPBE": -0.49, "ωB97M-V": -1.74}, {"member": "Si(CH₃)₄", "note": "F* + Si(CH₃)₄ → CH₃* + SiF(CH₃)₃. Its own record lists a doubt.", "r²SCAN+rVV10": -0.92, "HSE06-D3(BJ)": -0.88, "rev-vdW-DF2": -0.72, "RPBE": 0.17, "ωB97M-V": -0.88}, {"member": "Zn(CH₃)₂", "note": "F* + Zn(CH₃)₂ → CH₃* + ZnF(CH₃). The gas is bound as an adduct, by its Zn to the surface's F.", "r²SCAN+rVV10": -1.07, "HSE06-D3(BJ)": -0.92, "rev-vdW-DF2": -0.67, "RPBE": 0.36, "ωB97M-V": -0.96}], "agreement": {"margin": 0.03, "all methods but RPBE": {"on_each_member's_sign": {"agree": 7, "disagree": 0}, "on_each_pair's_order": {"agree": 20, "disagree": 1}}, "all methods": {"on_each_member's_sign": {"agree": 4, "disagree": 3}, "on_each_pair's_order": {"agree": 19, "disagree": 2}}, "HSE06-D3(BJ) against r²SCAN+rVV10": {"on_each_member's_sign": {"agree": 7, "disagree": 0}, "on_each_pair's_order": {"agree": 21, "disagree": 0}, "mean_difference": 0.116, "mean_absolute_difference_as_percent_of_the_mean_size": 7.9, "mean_absolute_difference_in_changes_between_members_as_percent_of_their_mean_size": 7.5}, "rev-vdW-DF2 against r²SCAN+rVV10": {"on_each_member's_sign": {"agree": 7, "disagree": 0}, "on_each_pair's_order": {"agree": 20, "disagree": 1}, "mean_difference": 0.296, "mean_absolute_difference_as_percent_of_the_mean_size": 20.1, "mean_absolute_difference_in_changes_between_members_as_percent_of_their_mean_size": 12.5}, "ωB97M-V against r²SCAN+rVV10": {"on_each_member's_sign": {"agree": 7, "disagree": 0}, "on_each_pair's_order": {"agree": 21, "disagree": 0}, "mean_difference": 0.08, "mean_absolute_difference_as_percent_of_the_mean_size": 5.4, "mean_absolute_difference_in_changes_between_members_as_percent_of_their_mean_size": 6.8}, "RPBE against r²SCAN+rVV10": {"on_each_member's_sign": {"agree": 4, "disagree": 3}, "on_each_pair's_order": {"agree": 19, "disagree": 2}, "mean_difference": 1.27, "mean_absolute_difference_as_percent_of_the_mean_size": 86.1, "mean_absolute_difference_in_changes_between_members_as_percent_of_their_mean_size": 26.9}}}, {"quantity": "the reaction energy, in eV", "methods_and_checks": ["A model of a step in thermal atomic layer etching. Materials and reagents are varied systematically, so this pair needn't be a known or workable etch. A star marks what is bound to the surface. Each gas is the one written molecule, though some would condense or form dimers, as those of Al and Ga do strongly. Plane-wave PAW DFT on slabs in the DFT code, with no zero-point terms. A learned potential proposed the structures, r²SCAN+rVV10 converged them, and any other method is a single point on those. This sort missed our check against the temperatures at which chlorosilanes begin to exchange Cl for F on fluoride powders, which tests only an order. Over 14 cases, the path's highest point over the free reagent in r²SCAN+rVV10 put 16 of 22 like pairs (73%) in the measured order, where the mark was 75% and chance gives 50%. No other reagent or sort of surface was tested. Si(CH₃)₄, which doesn't react, lay above SiCl₄ on 5 of the 5 fluorides that have both values, where the mark was 5 of 6. No single step's measured barrier was found. RPBE has no dispersion term, so can put a state that dispersion binds, as it does a large adsorbed molecule, far too high. The methods' agreement is therefore also counted without it. A search with twice the effort and another seed led DFT to a highest saddle or a product over 0.1 eV lower in 8 of 28 repeated cases (by up to 1.19 eV), and to another sort of outcome in 3. On bare oxides alone, it found a lower one in 4 of 7. "], "members": [{"member": "Al(CH₃)₃", "note": "F* + Al(CH₃)₃ → CH₃* + AlF(CH₃)₂. Its own record lists a doubt.", "r²SCAN+rVV10": -0.31, "HSE06-D3(BJ)": -0.33, "rev-vdW-DF2": -0.38, "RPBE": -0.36, "ωB97M-V": -0.35}, {"member": "AlCl(CH₃)₂", "note": "F* + AlCl(CH₃)₂ → CH₃* + AlFCl(CH₃). Its own record lists a doubt.", "r²SCAN+rVV10": -0.15, "HSE06-D3(BJ)": -0.17, "rev-vdW-DF2": -0.21, "RPBE": -0.19, "ωB97M-V": -0.18}, {"member": "B(CH₃)₃", "note": "F* + B(CH₃)₃ → CH₃* + BF(CH₃)₂. The surface after is in the lowest form that was found with the ligand on that atom, and not the path's own. Its own record lists a doubt.", "r²SCAN+rVV10": 0.22, "rev-vdW-DF2": 0.15, "RPBE": 0.14, "HSE06-D3(BJ)": 0.16, "ωB97M-V": 0.17}, {"member": "Ga(CH₃)₃", "note": "F* + Ga(CH₃)₃ → CH₃* + GaF(CH₃)₂. Its own record lists a doubt.", "r²SCAN+rVV10": 0.46, "HSE06-D3(BJ)": 0.43, "rev-vdW-DF2": 0.37, "RPBE": 0.35, "ωB97M-V": 0.44}, {"member": "In(CH₃)₃", "note": "F* + In(CH₃)₃ → CH₃* + InF(CH₃)₂. Its own record lists a doubt.", "r²SCAN+rVV10": 0.48, "HSE06-D3(BJ)": 0.49, "rev-vdW-DF2": 0.39, "RPBE": 0.37, "ωB97M-V": 0.51}, {"member": "Si(CH₃)₄", "note": "F* + Si(CH₃)₄ → CH₃* + SiF(CH₃)₃. The surface after is in the lowest form that was found with the ligand on that atom, and not the path's own. Its own record lists a doubt.", "r²SCAN+rVV10": 0.17, "rev-vdW-DF2": 0.14, "RPBE": 0.13, "HSE06-D3(BJ)": 0.16, "ωB97M-V": 0.13}, {"member": "Zn(CH₃)₂", "note": "F* + Zn(CH₃)₂ → CH₃* + ZnF(CH₃).", "r²SCAN+rVV10": 0.69, "HSE06-D3(BJ)": 0.64, "rev-vdW-DF2": 0.59, "RPBE": 0.58, "ωB97M-V": 0.66}], "agreement": {"margin": 0.03, "all methods but RPBE": {"on_each_member's_sign": {"agree": 7, "disagree": 0}, "on_each_pair's_order": {"agree": 19, "disagree": 0, "too_close_to_tell": 2}}, "all methods": {"on_each_member's_sign": {"agree": 7, "disagree": 0}, "on_each_pair's_order": {"agree": 19, "disagree": 0, "too_close_to_tell": 2}}, "HSE06-D3(BJ) against r²SCAN+rVV10": {"on_each_member's_sign": {"agree": 7, "disagree": 0}, "on_each_pair's_order": {"agree": 19, "disagree": 0, "too_close_to_tell": 2}, "mean_difference": -0.0257, "mean_absolute_difference_as_percent_of_the_mean_size": 8.1, "mean_absolute_difference_in_changes_between_members_as_percent_of_their_mean_size": 6.6}, "rev-vdW-DF2 against r²SCAN+rVV10": {"on_each_member's_sign": {"agree": 7, "disagree": 0}, "on_each_pair's_order": {"agree": 19, "disagree": 0, "too_close_to_tell": 2}, "mean_difference": -0.0729, "mean_absolute_difference_as_percent_of_the_mean_size": 20.6, "mean_absolute_difference_in_changes_between_members_as_percent_of_their_mean_size": 6.4}, "ωB97M-V against r²SCAN+rVV10": {"on_each_member's_sign": {"agree": 7, "disagree": 0}, "on_each_pair's_order": {"agree": 20, "disagree": 0, "too_close_to_tell": 1}, "mean_difference": -0.0257, "mean_absolute_difference_as_percent_of_the_mean_size": 9.7, "mean_absolute_difference_in_changes_between_members_as_percent_of_their_mean_size": 6.4}, "RPBE against r²SCAN+rVV10": {"on_each_member's_sign": {"agree": 7, "disagree": 0}, "on_each_pair's_order": {"agree": 19, "disagree": 0, "too_close_to_tell": 2}, "mean_difference": -0.0771, "mean_absolute_difference_as_percent_of_the_mean_size": 21.8, "mean_absolute_difference_in_changes_between_members_as_percent_of_their_mean_size": 9.0}}}]}